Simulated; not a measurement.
{"formula": "K2AgAuH6", "space_group": "I4/mmm", "property": "refractive index and optical absorption", "method": {"name": "r²SCAN by independent particles, moved to HSE06's gap, without excitons, local fields, phonons or spin–orbit coupling", "program": "dft", "known_error": "In our tests on 54 crystals with direct gaps over 1.2 eV, it missed the refractive index measured below the gap by 3% on average, while Abbe numbers were about a quarter too high, and absorption near the edge was often only half the measured."}, "notes": ["If p, d or f levels of Au form a band edge, spin–orbit coupling mixes them, which can shrink the spread between polarisations.", "The onsets share the error of HSE06's gap. In our tests on 80 compounds of Cu or Ag, HSE06 missed the measured gap by 0.35 eV on average, and was usually too narrow.", "Coordinates of k are in the reciprocal axes of the conventional cell.", "The remaining notes are on the crystal's structure and ground state.", "The gap in r²SCAN is typically 20 to 30% too narrow, by our tests."], "structure": {"cell": {"a": 5.699, "c": 8.814}, "sites": [["K", "4d", 0, 0.5, 0.25], ["Ag", "2a", 0, 0, 0], ["Au", "2b", 0, 0, 0.5], ["H", "4e", 0, 0, 0.1944], ["H", "8h", 0.2945, 0.2945, 0]], "relaxed_in": "r²SCAN", "starting_structure": "a calculated one, made by putting other elements into a structure from the Materials Project or the Crystallography Open Database and relaxing it with the learned potential PET-OMat"}, "values": {"refractive_index_at_long_wavelengths": 2.37, "electronic_permittivity": 5.6, "refractive_index_at_589_nm": 2.81, "refractive_index_at_589_nm_by_polarisation": {"across c": 3.05, "along c": 2.23}, "birefringence_at_long_wavelengths": 0.412, "birefringence_at_589_nm": 0.821, "abbe_number": null, "onset_of_direct_absorption_at_1_per_μm_eV": 2.31, "onset_above_band_gap_eV": 0.05, "onset_of_direct_absorption_at_10_per_μm_eV": 2.44, "direct_absorption_at_589_nm_per_μm": 0, "efficiency_of_an_ideal_solar_cell_0.5_μm_thick_by_direct_absorption_percent": 15.7}, "ground_state": {"method": "r²SCAN", "program": "dft", "energy_above_hull_meV_per_atom": 17, "magnetic_order": "none"}, "notes_on_the_results": {"notes": ["Every transition is moved up by 0.56 eV, which makes the least direct gap 2.31 eV, as in HSE06. The band gap in HSE06 is 2.26 eV, and without phonons nothing is absorbed between the two.", "The transition across r²SCAN's least direct gap, at a point near k = (0.45, 0, 0), is allowed: its Kane energy 2|p|²/m is 4.54 eV, as a mean over polarisations (6.8 across c and 0.00 along c).", "Some polarisation reaches 1 per μm at 2.31 eV, and at 2.77 eV all of them do, a spread of 0.46 eV. By axis, it is first reached at 2.31 eV across c and 2.77 eV along c.", "Up to 9 eV, the mean ε₂, smoothed by 0.1 eV, has peaks of 9.2 at 3.3 eV, 6.9 at 4.2 eV and 4.3 at 5.4 eV.", "The mean index rises by 0.4921 from 656 to 486 nm, for an Abbe number of 3.7, which doesn't count, since the crystal absorbs at or near those wavelengths.", "Sunlight (AM1.5G) offers 9.6 mA/cm² above the band gap of 2.26 eV, of which a film 500 nm thick on a mirror, with no reflection at its front, absorbs 8.7 by direct transitions. With only the radiative loss of a perfect absorber with that gap, a film's efficiency would be 15.7%."]}, "run_times": {"this_property": ["HSE06 single point with band energies (10 atoms, 75 k-points, bands at 5 k-points): 12 s on 16 vCPUs (AMD EPYC).", "r²SCAN single point with independent-particle optics (10 atoms, 5×5×5 k-mesh, 62 bands, k·p interpolation between the k-points): 12 s on 4 vCPUs (AMD EPYC).", "r²SCAN single point with independent-particle optics (10 atoms, 5×5×5 k-mesh, 1 k-point for the optics, 15 empty bands): 4 s on 4 vCPUs (AMD EPYC).", "Together these used 4.3 vCPU-minutes."]}}